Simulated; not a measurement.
{"formula": "CuAu", "space_group": "Pm-3m", "property": "relaxed structure and formation energy", "method": {"name": "r²SCAN", "program": "dft", "known_error": "On alloys and other crystals with few anions or none in our tests, it missed measured formation enthalpies by 0.05 eV per atom and volumes by 1.5% on average. Its competing phases and elements may have used any of our builds. Put on one zero, their energies agreed within 0.13 meV per atom in nine of ten, but about one magnetic run in fifty ended in another state."}, "notes": ["A learned potential took the relaxation's first steps, and DFT finished it. No distortion of lower symmetry was looked for, except any that an order of spins or orbitals brings, so the crystal may be unstable against one.", "The values with spin–orbit coupling rest on a further run, with no atom moved. All the others leave it out.", "The hull is built from a list of measured and predicted phases of these elements, in the same method. Most of those were relaxed by a learned potential and then loosely by DFT, which in a few left the potential's cell as it was.", "In our tests the cohesive energies of 22 transition metals missed by 0.4 eV per atom on average, and a compound carries its elements' errors in proportion.", "The states at the Fermi level are averaged over about 0.1 eV.", "The formation energy is relative to fcc Cu and fcc Au."], "values": {"formation_energy_eV_per_atom": -0.05, "energy_above_hull_meV_per_atom": 5, "cohesive_energy_eV_per_atom": 3.71, "band_gap_eV": 0.0, "states_at_fermi_level_per_eV_per_atom": 0.28, "unenhanced_sommerfeld_coefficient_mJ_per_K2_per_mol_of_atoms": 0.67, "density_g_per_cm3": 14.91, "volume_Å3_per_atom": 14.51, "magnetic_order": "none", "formation_energy_with_spin_orbit_eV_per_atom": -0.059, "band_gap_with_spin_orbit_eV": 0.0, "states_at_fermi_level_with_spin_orbit_per_eV_per_atom": 0.29, "dimensions_of_bonding": 3, "is_polar": false, "nearest_neighbours_Å": {"Cu–Au": 2.66}, "neighbours": {"Cu": "8 Au at 2.66 Å and 6 Cu at 3.07 Å", "Au": "8 Cu at 2.66 Å and 6 Au at 3.07 Å"}, "lowest_mixture_of_other_formulas": [{"formula": "Cu4Au3", "space_group": "Immm", "share_of_atoms": 0.583, "formation_energy_eV_per_atom": -0.046, "structure_is_from": "Alexandria"}, {"formula": "Cu2Au3", "space_group": "I4/mmm", "share_of_atoms": 0.417, "formation_energy_eV_per_atom": -0.05, "structure_is_from": "Alexandria"}], "energy_above_that_mixture_meV_per_atom": -2}, "measured": ["Measured on AuCu (tetra-auricupride, P4/mmm): density 15.03 g/cm³.", "Measured on CuAu (P4/mmm): formation enthalpy -18 kJ/mol (at 320 K, by liquid tin solution calorimetry).", "Measured on AuCu (AuCu I, P4/mmm): formation enthalpy -0.0929 eV/atom (298 K).", "Measured on AuCu (P4/mmm): formation enthalpy -18 kJ/mol, or -0.093 eV/atom (320 K).", "Measured on CuAu (P4/mmm): volume 14.39 Å³/atom (diffraction)."], "structure": {"cell": {"a": 3.073}, "sites": [["Cu", "1a", 0, 0, 0], ["Au", "1b", 0.5, 0.5, 0.5]], "relaxed_in": "r²SCAN", "before_relaxation": {"source": "a calculated one from the Alexandria database", "space_group": "Pm-3m", "cell": {"a": 3.112}, "sites": [["Cu", "1a", 0, 0, 0], ["Au", "1b", 0.5, 0.5, 0.5]]}}, "notes_on_the_results": {"notes": ["The crystal lies 5 meV per atom above another structure of this formula, a measured one (COD 9004223) in space group P4/mmm. That structure has a formation energy of −0.055 eV per atom and 14.5 Å³ per atom, and is listed with 2 atoms in its primitive cell. On its own mesh of k-points, that structure's gap is zero in r²SCAN.", "No lower state came from starting with parallel spins."]}, "run_times": {"relaxation_and_ground_state": ["The learned potential PET-MAD, first guess at the structure, which DFT may not use (2 atoms): 22 s on 4 vCPUs (AMD EPYC).", "r²SCAN single point, 4 runs (2 atoms): from 4 s (2,048 k-points, light settings) to 6 s (2,048 k-points, spin-polarised, light settings) on 4 vCPUs (Intel Xeon), summing to 20 s.", "r²SCAN relaxation, 2 runs (2 atoms, 5 steps): 7 s (3,456 k-points) and 13 s (6,750 k-points) on 4 vCPUs (Intel Xeon).", "r²SCAN single point with band energies (2 atoms, 1,458 k-points, bands at 248 k-points): 5 s on 4 vCPUs (Intel Xeon).", "r²SCAN single point with density of states (2 atoms, 4,394 k-points): 8 s on 4 vCPUs (Intel Xeon).", "r²SCAN+SOC single point with density of states (2 atoms, 4,394 k-points): 12 s on 4 vCPUs (Intel Xeon).", "Together these used 5.8 vCPU-minutes."]}}